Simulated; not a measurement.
{"formula": "Nb4AlC3", "space_group": "P6_3/mmc", "property": "formation and cohesive energy", "units": {"formation energy": "eV per atom", "cohesive energy": "eV per atom"}, "notes": ["These energies are for 0 K, without zero-point motion, and without spin–orbit coupling unless their method names it.", "The starting structure is a calculated one from the Materials Project, with 16 atoms in the primitive cell.", "A method without structure_from relaxed the crystal itself. Its time sums all of its runs on this crystal, with any search of magnetic orders. A method with structure_from starts from that ground state, whose runs its time leaves out, and so does one with relaxed_again_from, which then relaxes the crystal by its own method. Runs on elements and free atoms, which many crystals share, are mostly left out too. Machines differ, so like runs' times can differ severalfold. K-points are counted before symmetry."], "calculated": {"the local density approximation": [{"method": "LDA", "program": "our DFT code", "notes": ["Its PAW files were made for PBE, and in tests two programs' LDA formation energies typically differed by 0.01 eV per atom, and by 0.02 in oxides."], "values": {"formation energy": -0.643}, "vCPU_hours": 0.13, "longest_run": "Our DFT code, LDA single point with band energies (16 atoms, 338 k-points, bands at 116 k-points): 14 s on 16 vCPUs (AMD EPYC)"}], "GGAs": [{"method": "BLYP", "program": "our DFT code", "values": {"formation energy": -0.519}, "vCPU_hours": 0.2, "longest_run": "Our DFT code, BLYP relaxation (16 atoms, 288 k-points, 6 steps): 24 s on 16 vCPUs (AMD EPYC)"}, {"method": "PBE", "program": "our DFT code", "values": {"formation energy": -0.58}, "vCPU_hours": 0.12, "longest_run": "Our DFT code, PBE single point (16 atoms, 512 k-points): 11 s on 4 vCPUs (AMD EPYC)"}, {"method": "PBEsol", "program": "our DFT code", "values": {"formation energy": -0.637}, "vCPU_hours": 0.1, "longest_run": "Our DFT code, PBEsol single point (16 atoms, 512 k-points): 11 s on 4 vCPUs (AMD EPYC)"}, {"method": "revPBE", "program": "our DFT code", "values": {"formation energy": -0.559}, "vCPU_hours": 0.14, "longest_run": "Our DFT code, revPBE single point with band energies (16 atoms, 294 k-points, bands at 116 k-points): 14 s on 16 vCPUs (AMD EPYC)"}, {"method": "RPBE", "program": "our DFT code", "values": {"formation energy": -0.552}, "vCPU_hours": 0.12, "longest_run": "Our DFT code, RPBE single point (16 atoms, 242 k-points, spin-polarised, light settings): 11 s on 4 vCPUs (AMD EPYC)"}], "GGAs with dispersion forces": [{"method": "BEEF-vdW", "program": "VASP 6.6.1", "values": {"formation energy": -0.559}}, {"method": "optB86b-vdW", "program": "VASP 6.6.1", "values": {"formation energy": -0.64}}, {"method": "optB88-vdW", "program": "VASP 6.6.1", "values": {"formation energy": -0.619}}, {"method": "PBE+D3", "program": "our DFT code", "values": {"formation energy": -0.6}, "vCPU_hours": 0.12, "longest_run": "Our DFT code, PBE+D3 single point (16 atoms, 512 k-points): 12 s on 4 vCPUs (AMD EPYC)"}, {"method": "rev-vdW-DF2", "program": "VASP 6.6.1", "values": {"formation energy": -0.635}}, {"method": "revPBE+D3", "program": "our DFT code", "values": {"formation energy": -0.608}, "vCPU_hours": 0.19, "longest_run": "Our DFT code, revPBE+D3 single point with band energies (16 atoms, 338 k-points, bands at 116 k-points): 25 s on 16 vCPUs (Intel Xeon)"}, {"method": "rVV10", "program": "VASP 6.6.1", "values": {"formation energy": -0.508}}, {"method": "vdW-DF-cx", "program": "VASP 6.6.1", "values": {"formation energy": -0.66}}, {"method": "vdW-DF2", "program": "VASP 6.6.1", "values": {"formation energy": -0.464}}, {"method": "vdW-DF3-opt2", "program": "VASP 6.6.1", "values": {"formation energy": -0.639}}], "meta-GGAs": [{"method": "LAK", "program": "VASP 6.6.1", "values": {"formation energy": -0.598}}, {"method": "MS2", "program": "VASP 6.6.1", "values": {"formation energy": -0.587}}, {"method": "OFR2", "program": "VASP 6.6.1", "notes": ["In our tests this functional took one or more elements, which it isn't run on, to energies that seem too low by over 0.1 eV per atom. A compound could do the same."], "values": {"formation energy": -0.672}}, {"method": "revTPSS", "program": "VASP 6.6.1", "notes": ["In our tests this functional took one or more elements, which it isn't run on, to energies that seem too low by over 0.1 eV per atom. A compound could do the same."], "values": {"formation energy": -0.659}}, {"method": "r²SCAN", "program": "our DFT code", "values": {"formation energy": -0.651, "cohesive energy": 7.17}, "vCPU_hours": 0.13, "longest_run": "Our DFT code, r²SCAN relaxation (16 atoms, 288 k-points, 5 steps): 24 s on 4 vCPUs (Intel Xeon 6975P-C)"}, {"method": "r²SCAN", "program": "VASP 6.6.1", "values": {"formation energy": -0.651, "cohesive energy": 7.16}}, {"method": "r²SCAN+D3", "program": "our DFT code", "values": {"formation energy": -0.657}, "vCPU_hours": 0.24, "longest_run": "Our DFT code, r²SCAN+D3 single point with band energies (16 atoms, 338 k-points, bands at 116 k-points): 32 s on 16 vCPUs (Intel Xeon)"}, {"method": "r²SCAN+D4", "program": "our DFT code", "values": {"formation energy": -0.67}, "vCPU_hours": 0.13, "longest_run": "Our DFT code, r²SCAN+D4 single point (16 atoms, 512 k-points): 16 s on 4 vCPUs (AMD EPYC)"}, {"method": "r²SCAN+rVV10", "program": "our DFT code", "values": {"formation energy": -0.669, "cohesive energy": 7.41}, "vCPU_hours": 0.19, "longest_run": "Our DFT code, r²SCAN+rVV10 single point (16 atoms, 242 k-points, spin-polarised, light settings): 14 s on 16 vCPUs (AMD EPYC)"}, {"method": "SCAN", "program": "VASP 6.6.1", "values": {"formation energy": -0.628}}], "hybrid functionals": [{"method": "B3LYP", "program": "our DFT code", "values": {"formation energy": -0.637}, "vCPU_hours": 2.0, "longest_run": "Our DFT code, B3LYP relaxation (16 atoms, 64 k-points, 6 steps): 4.4 min on 16 vCPUs (AMD EPYC)"}, {"method": "HSE06", "program": "our DFT code", "values": {"formation energy": -0.704}, "vCPU_hours": 1.7, "longest_run": "Our DFT code, HSE06 relaxation (16 atoms, 64 k-points, 6 steps): 1.7 min on 16 vCPUs (AMD EPYC)"}, {"method": "HSE06+D3", "program": "our DFT code", "values": {"formation energy": -0.715}, "vCPU_hours": 1.6, "longest_run": "Our DFT code, HSE06+D3 relaxation (16 atoms, 64 k-points, 7 steps): 2.5 min on 16 vCPUs (AMD EPYC)"}, {"method": "HSEsol", "program": "our DFT code", "values": {"formation energy": -0.737}, "vCPU_hours": 1.5, "longest_run": "Our DFT code, HSEsol single point (16 atoms, 64 k-points, spin-polarised): 2.1 min on 16 vCPUs (AMD EPYC)"}, {"method": "PBE0", "program": "our DFT code", "values": {"formation energy": -0.722}, "vCPU_hours": 1.7, "longest_run": "Our DFT code, PBE0 single point (16 atoms, 64 k-points, spin-polarised): 2.5 min on 16 vCPUs (AMD EPYC)"}, {"method": "r²SCAN0", "program": "our DFT code", "values": {"formation energy": -0.749}, "vCPU_hours": 1.9, "longest_run": "Our DFT code, r²SCAN0 relaxation (16 atoms, 64 k-points, 7 steps): 2.8 min on 16 vCPUs (AMD EPYC)"}, {"method": "r²SCANh", "program": "our DFT code", "values": {"formation energy": -0.69}, "vCPU_hours": 1.2, "longest_run": "Our DFT code, r²SCANh relaxation (16 atoms, 64 k-points, 5 steps): 1.8 min on 16 vCPUs (AMD EPYC)"}]}, "without_a_value": [{"methods": ["AM05 in VASP"], "why": "It ran, and gave no value of this that we count. Its report says: Elemental C couldn't be calculated in AM05, so there is no formation energy."}]}